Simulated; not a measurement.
{"formula": "KIO2Cl2", "space_group": "Cmcm", "property": "band gap", "method": {"name": "HSE06, without phonons or spin–orbit coupling, but for the values that name the coupling", "program": "dft", "known_error": "In our tests on crystals other than halides to which it gave 4 to 6 eV, HSE06 missed 14 measured band gaps by 0.4 eV on average, nearly always too narrow, and 28 edges of absorption by as much, either way."}, "notes": ["HSE06's band edges were sought on its k-mesh, at points where the ground state's bands lie at or near their edges, and where its own levels pointed to a narrower gap. So a place that symmetry doesn't fix is usually taken from those bands, and is only rough.", "The change that spin–orbit coupling makes to the gap is from HSE06 made self-consistent with it.", "Coordinates of k are in the reciprocal axes of the conventional cell."], "values": {"band_gap_eV": 4.52, "gap_type": "indirect", "valence_top_at": "near k = (0.5, 0, 0.25)", "conduction_bottom_at": "zone-boundary point k = (0.5, 0.5, 0)", "least_direct_gap_eV": 4.58, "least_direct_gap_at": "near k = (0.48, 0.04, 0.24)", "band_gap_with_spin_orbit_eV": 4.46, "least_direct_gap_with_spin_orbit_eV": 4.52}, "structure": {"cell": {"a": 9.764, "b": 7.912, "c": 7.811}, "sites": [["K", "4a", 0, 0, 0], ["I", "4c", 0, 0.4658, 0.25], ["Cl", "8g", 0.2403, 0.9947, 0.25], ["O", "8f", 0, 0.3252, 0.0714]], "relaxed_in": "r²SCAN+rVV10", "starting_structure": "a calculated one from the Open Quantum Materials Database"}, "ground_state": {"method": "r²SCAN+rVV10", "program": "dft", "energy_above_hull_meV_per_atom": 56, "band_gap_eV": 3.72, "band_gap_with_spin_orbit_eV": 3.65, "magnetic_order": "none"}, "run_times": {"this_property": ["HSE06 single point with band energies, 2 runs (12 atoms, 3×3×3 k-mesh): 8 s (bands at 4 k-points) and 21 s (bands at 8 k-points) on 16 vCPUs.", "HSE06+SOC single point with band energies (12 atoms, 3×3×3 k-mesh, bands at 4 k-points): 2.1 min on 16 vCPUs (Intel Xeon).", "Together these used 42 vCPU-minutes."]}}